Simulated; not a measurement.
{"formula": "Eu2Au2Sn5", "space_group": "P2_1/m", "property": "electric field gradients and quadrupole couplings", "method": {"name": "r²SCAN", "program": "dft", "known_error": "These runs use the DFT code's usual PAW data, as the ground state did."}, "notes": ["The gradients are for atoms at rest. Vzz is the tensor's principal value of largest size. A coupling is the size of eQVzz/h, for the isotope's tabulated quadrupole moment Q (Stone, IAEA, INDC(NDS)-0833, 2021). A site's number counts its element's sites in the structure's order.", "Spin–orbit coupling is left out, which can move the gradients at and beside Eu, Au and Sn. In our tests it moved some heavy elements' by next to nothing, and Bi's in Bi₂Se₃ by over half.", "We haven't compared a gradient at Eu with measurement, so the known error doesn't cover it.", "The gradients are those of the magnetic state, whose order, uneven filling of the orbitals or slight distortion can give a site a gradient or an asymmetry that the structure's symmetry forbids. Where it makes a site's atoms differ, the largest is given. An NQR line leaves out the hyperfine field of that order, which would split it.", "The remaining notes are on the crystal's structure and ground state.", "So a metal's formation energy can be about 0.1 eV too high for each Sn atom, as our fit to measured intermetallics also finds, with a wide scatter. That changes its energy above the hull only where elemental Sn is a competing phase.", "r²SCAN can choose the wrong magnetic order in a metal."], "caution": "Some of these results are doubtful; see the notes after them.", "values": {"sites": {"Eu1": {"Vzz_1e21_V_per_m2": 5.77, "asymmetry": 0.6, "isotope": "151Eu", "quadrupole_coupling_size_MHz": 126, "highest_NQR_line_MHz": 35.6}, "Eu2": {"Vzz_1e21_V_per_m2": -0.79, "asymmetry": 0.44, "isotope": "151Eu", "quadrupole_coupling_size_MHz": 17.1, "highest_NQR_line_MHz": 4.97}, "Au1": {"Vzz_1e21_V_per_m2": 3.46, "asymmetry": 0.85, "Vzz_axis": "at 78° to its shortest bond (to Sn)", "isotope": "197Au", "quadrupole_coupling_size_MHz": 45.8, "highest_NQR_line_MHz": 25.5}, "Au2": {"Vzz_1e21_V_per_m2": 5.73, "asymmetry": 0.94, "Vzz_axis": "along a", "isotope": "197Au", "quadrupole_coupling_size_MHz": 75.8, "highest_NQR_line_MHz": 43.1}, "Sn1": {"Vzz_1e21_V_per_m2": -2.36, "asymmetry": 0.79}, "Sn2": {"Vzz_1e21_V_per_m2": -12.0, "asymmetry": 0.01}, "Sn3": {"Vzz_1e21_V_per_m2": -14.9, "asymmetry": 0.08}, "Sn4": {"Vzz_1e21_V_per_m2": 15.7, "asymmetry": 0.82}, "Sn5": {"Vzz_1e21_V_per_m2": 14.3, "asymmetry": 0.97}}}, "structure": {"cell": {"a": 9.506, "b": 4.602, "c": 10.451, "beta": 91.64}, "sites": [["Eu", "2e", 0.0988, 0.25, 0.2522], ["Eu", "2e", 0.6369, 0.25, 0.2539], ["Au", "2e", 0.1498, 0.25, 0.8745], ["Au", "2e", 0.8229, 0.25, 0.5274], ["Sn", "2e", 0.1068, 0.25, 0.6155], ["Sn", "2e", 0.3825, 0.25, 0.4846], ["Sn", "2e", 0.3969, 0.25, 0.0205], ["Sn", "2e", 0.6315, 0.25, 0.74], ["Sn", "2e", 0.8681, 0.25, 0.9767]], "relaxed_in": "r²SCAN", "starting_structure": "a measured one from the Crystallography Open Database"}, "ground_state": {"method": "r²SCAN", "program": "dft", "energy_above_hull_meV_per_atom": 22, "magnetic_order": "antiferromagnetic", "kind_of_order_is_decided_in_this_method": false}, "notes_on_the_results": {"notes": ["At Au1, a coarser mesh of k-points changes the gradient by 6%.", "At Au2, a coarser mesh of k-points changes the gradient by 7%.", "By Löwdin's projections in the DFT code, Au1's d orbitals hold 9.59 electrons, and dxy + dx²−y² − (dxz + dyz)/2 − dz² is +0.01, with z along the axis of Vzz; Au2's d orbitals hold 9.61 electrons, and dxy + dx²−y² − (dxz + dyz)/2 − dz² is 0.00, with z along the axis of Vzz. These counts move charge from anions to cations, so they compare only between sites with like neighbours, and to about 0.03 electron. A positive imbalance makes Vzz more positive, but uneven p orbitals, which aren't counted, often outweigh it.", "The gradient at Au1 and Au2 is less sure than the known error says. Those of linear gold(I) were 11 to 38% too small, and those of square-planar gold(III) up to 1.9 mm/s off, most of all where the measured one is near zero.", "At Eu1, Eu2, Sn1, Sn2, Sn3, Sn4 and Sn5, a coarser mesh of k-points may change the gradient by up to a quarter, or by 0.04 × 10²¹ V/m² where it is small.", "Where the asymmetry is near 1, Vzz's sign and axis say little.", "The remaining notes are on the crystal's structure and ground state.", "The magnetic order is undecided, since the lowest states are too close to rank with confidence.", "Spin–orbit coupling takes the ground state's density of states at the Fermi level from 0.45 to 0.55 per eV per atom."]}, "run_times": {"this_property": ["r²SCAN single point with electric field gradients (36 atoms, 120 k-points, spin-polarised): 4.8 min on 16 vCPUs (Intel Xeon).", "r²SCAN single point with electric field gradients on a coarser k-mesh as a check (36 atoms, 60 k-points, spin-polarised): 4.3 min on 16 vCPUs (Intel Xeon).", "r²SCAN single point (36 atoms, 120 k-points, spin-polarised): 21 min on 16 vCPUs (AMD EPYC).", "Together these used 8.1 vCPU-hours."]}}